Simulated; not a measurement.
{"formula": "AcTcO4F2", "space_group": "P1", "property": "relaxed structure and formation energy", "method": {"name": "r²SCAN", "program": "dft", "known_error": "On oxides and halides in our tests, it missed measured formation enthalpies by 0.07 eV per atom and volumes by 1% on average."}, "notes": ["The values with spin–orbit coupling rest on a further run, with no atom moved. All the others leave it out.", "The hull is built from a list of measured and predicted phases of these elements, in the same method. Most of those were relaxed by a learned potential and then loosely by DFT, which in a few left the potential's cell as it was.", "In our tests the cohesive energies of 22 transition metals missed by 0.4 eV per atom on average, and a compound carries its elements' errors in proportion.", "The density takes Tc's mass number as 98.", "A label such as O1 counts that element's sites, in the structure's order.", "The formation energy is relative to fcc Ac, hcp Tc, O₂ molecules and F₂ molecules.", "Our list of phases has no other structure of this formula, so none was compared.", "Technetium and actinium have no stable isotopes, so this crystal is radioactive.", "The gap in r²SCAN is typically 20 to 30% too narrow, by our tests.", "With spin–orbit coupling a gap in r²SCAN is usually too narrow, so it needn't be nearer the real one than the gap without."], "structure": {"cell": {"a": 4.712, "b": 4.741, "c": 6.737, "alpha": 73.74, "beta": 85.46, "gamma": 73.84}, "sites": [["Ac", "1a", 0, 0, 0], ["Tc", "1a", 0.4488, 0.3254, 0.493], ["O", "1a", 0.194, 0.6573, 0.377], ["O", "1a", 0.2642, 0.0647, 0.6231], ["O", "1a", 0.6595, 0.3813, 0.6667], ["O", "1a", 0.6745, 0.1895, 0.3095], ["F", "1a", 0.1082, 0.4865, 0.9605], ["F", "1a", 0.534, 0.8706, 0.0252]], "relaxed_in": "r²SCAN", "before_relaxation": {"source": "a calculated one from the Alexandria database", "space_group": "P1", "cell": {"a": 4.772, "b": 4.8, "c": 6.809, "alpha": 73.98, "beta": 85.49, "gamma": 74.55}, "sites": [["Ac", "1a", 0, 0, 0], ["Tc", "1a", 0.4502, 0.3242, 0.4916], ["O", "1a", 0.2047, 0.6572, 0.3703], ["O", "1a", 0.2549, 0.0707, 0.6237], ["O", "1a", 0.6611, 0.3817, 0.6664], ["O", "1a", 0.6774, 0.1788, 0.3117], ["F", "1a", 0.0853, 0.4912, 0.9674], ["F", "1a", 0.5261, 0.8959, 0.0176]]}}, "values": {"formation_energy_eV_per_atom": -2.758, "energy_above_hull_meV_per_atom": 19, "cohesive_energy_eV_per_atom": 5.62, "band_gap_eV": 3.85, "gap_is_direct": false, "least_direct_gap_eV": 3.86, "density_g_per_cm3": 5.11, "volume_Å3_per_atom": 17.35, "magnetic_order": "none", "formation_energy_with_spin_orbit_eV_per_atom": -2.755, "band_gap_with_spin_orbit_eV": 3.73, "least_direct_gap_with_spin_orbit_eV": 3.78, "dimensions_of_bonding": 3, "is_polar": true, "nearest_neighbours_Å": {"Tc–O": 1.71, "Ac–F": 2.42}, "neighbours": {"Ac": "4 F (1 at 2.42, 2 at 2.43 and 1 at 2.44 Å) and 4 O at 2.68 to 2.75 Å", "Tc": "4 O at 1.71 Å [TcO₄ tetrahedron]", "O1, O2, O3 and O4": "1 Tc at 1.71 Å and 1 Ac at 2.68 to 2.75 Å", "F1 and F2": "2 Ac at 2.42 to 2.44 Å (153 to 154° apart)"}, "lowest_mixture_of_other_formulas": [{"formula": "AcTc3O12", "space_group": "R3c", "share_of_atoms": 0.667, "formation_energy_eV_per_atom": -1.878, "structure_is_from": "Alexandria"}, {"formula": "AcF3", "space_group": "P6_3cm", "share_of_atoms": 0.333, "formation_energy_eV_per_atom": -4.577, "structure_is_by_analogy": true}], "energy_above_that_mixture_meV_per_atom": 19}, "notes_on_the_results": {"notes": ["DFT reaches this structure both by itself and after a learned potential has taken the relaxation's first steps. No distortion of lower symmetry was looked for, except any that an order of spins or orbitals brings, so the crystal may be unstable against one.", "Through its 4 O and 4 F, Ac shares corners with 4 Ac and 4 Tc. Through its 4 O, Tc shares corners with 4 Ac.", "No moments survive from a start with parallel spins.", "The band gap is indirect, from a point near k = (0.17, 0.17, 0.27) to Γ. The least direct gap lies at Γ. Here k is in the reciprocal axes of the conventional cell."]}, "run_times": {"relaxation_and_ground_state": ["The learned potential PET-MAD, first guess at the structure, which DFT may not use (8 atoms): 13 s on 4 vCPUs (AMD EPYC).", "r²SCAN single point, 3 runs (8 atoms): from 16 s (60 k-points) to 89 s (75 k-points, spin-polarised) on 4 vCPUs (Intel Xeon), summing to 3.0 min.", "r²SCAN single point (8 atoms, 320 k-points): 17 s on 16 vCPUs (Intel Xeon).", "r²SCAN relaxation (8 atoms, 75 k-points, 9 steps): 56 s on 16 vCPUs (Intel Xeon).", "r²SCAN relaxation (8 atoms, 48 k-points, 5 steps): 2.2 min on 4 vCPUs (Intel Xeon).", "r²SCAN single point with band energies (8 atoms, 75 k-points, bands at 260 k-points): 19 s on 16 vCPUs (Intel Xeon).", "r²SCAN single point with band energies (8 atoms, 75 k-points, bands at 22 k-points): 23 s on 4 vCPUs (Intel Xeon).", "r²SCAN+SOC single point with band energies (8 atoms, 60 k-points, bands at 15 k-points): 32 s on 16 vCPUs (Intel Xeon).", "r²SCAN+SOC single point with band energies (8 atoms, 60 k-points, with a search for the band edges over many further k-points): 6.8 min on 4 vCPUs (Intel Xeon).", "Together these used 84 vCPU-minutes."]}}